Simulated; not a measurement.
{"formula": "V3W3Cr", "space_group": "P-1", "property": "relaxed structure and formation energy", "method": {"name": "r²SCAN", "program": "our DFT code", "known_error": "On alloys and other crystals with few anions or none in our tests, it missed measured formation enthalpies by 0.05 eV per atom and volumes by 1.5% on average. Its competing phases and elements may have used any of our builds. Put on one zero, their energies agreed within 0.13 meV per atom in nine of ten, but about one magnetic run in fifty ended in another state."}, "notes": ["A learned potential took the relaxation's first steps, and DFT finished it. No distortion of lower symmetry was looked for, except any that an order of spins or orbitals brings, so the crystal may be unstable against one.", "The values with spin–orbit coupling rest on a further run, with no atom moved. All the others leave it out. In our tests on six compounds, our DFT code and VASP differed by 0.01 eV per atom on average in the coupling's effect on the formation energy.", "The hull is built from a list of measured and predicted phases of these elements, in the same method. Most of those were relaxed by a learned potential and then loosely by DFT, which in a few left the potential's cell as it was.", "In our tests the cohesive energies of 22 transition metals missed by 0.4 eV per atom on average, and a compound carries its elements' errors in proportion.", "The states at the Fermi level are averaged over about 0.1 eV.", "A label such as V1 counts that element's sites, in the structure's order.", "The formation energy is relative to bcc V, bcc W and antiferromagnetic bcc Cr.", "Our list of phases has no other structure of this formula, so none was compared.", "r²SCAN puts the magnetic metals Cr, Fe and Co too low in energy beside many of their compounds, so one that has been made can seem unstable, most of all where that element is among its competing phases. In our tests, the formation energies of CoSb, Co₂P, Zr₂Co, HfCo₂, FeGe, FeSi and Cr₃Si lay about 0.1 to 0.2 eV per atom above measured ones, but those of Pt's alloys with Cr or Fe (CrPt₃, FePt, FePt₃ and Fe₃Pt) lay about as far below."], "values": {"formation_energy_eV_per_atom": -0.008, "energy_above_hull_meV_per_atom": 64, "cohesive_energy_eV_per_atom": 5.92, "band_gap_eV": 0.0, "states_at_fermi_level_per_eV_per_atom": 0.69, "unenhanced_sommerfeld_coefficient_mJ_per_K2_per_mol_of_atoms": 1.63, "density_g_per_cm3": 12.7, "volume_Å3_per_atom": 14.12, "magnetic_order": "none", "formation_energy_with_spin_orbit_eV_per_atom": 0.003, "band_gap_with_spin_orbit_eV": 0.0, "states_at_fermi_level_with_spin_orbit_per_eV_per_atom": 0.7, "dimensions_of_bonding": 3, "is_polar": false, "nearest_neighbours_Å": {"W–Cr": 2.56, "V–Cr": 2.59, "V–W": 2.6}, "neighbours": {"V1": "6 W (4 at 2.60 to 2.66 and 2 at 3.01 to 3.03 Å), 3 Cr (1 at 2.60, 1 at 3.07 and 1 at 3.09 Å) and 5 V at 2.61 to 3.07 Å", "V2": "2 Cr at 2.59 and 3.04 Å, 7 V (5 at 2.61 to 2.66 and 2 at 3.02 to 3.05 Å) and 5 W at 2.64 to 3.06 Å", "V3": "2 Cr at 2.59 and 2.65 Å, 6 W (4 at 2.60 to 2.68 and 2 at 3.06 to 3.07 Å) and 6 V at 2.61 to 3.07 Å", "W1": "6 V (4 at 2.60 to 2.65 and 2 at 3.02 to 3.06 Å), 5 W (3 at 2.62 to 2.67 and 2 at 3.09 to 3.11 Å) and 3 Cr (1 at 2.65, 1 at 3.03 and 1 at 3.05 Å)", "W2": "5 V (2 at 2.60 to 2.68 and 3 at 3.03 to 3.07 Å), 2 Cr at 2.61 and 3.10 Å and 7 W at 2.65 to 3.11 Å", "W3": "2 Cr at 2.56 and 2.68 Å, 6 V at 2.65 to 3.01 Å and 6 W at 2.69 to 3.11 Å", "Cr": "7 W (4 at 2.56 to 2.68 and 3 at 3.03 to 3.10 Å) and 7 V (4 at 2.59 to 2.65 and 3 at 3.04 to 3.09 Å)"}, "lowest_mixture_of_other_formulas": [{"formula": "VW", "space_group": "Imma", "share_of_atoms": 0.857, "formation_energy_eV_per_atom": -0.083, "structure_is_from": "OQMD"}, {"formula": "Cr", "share_of_atoms": 0.143}], "energy_above_that_mixture_meV_per_atom": 64}, "structure": {"cell": {"a": 5.066, "b": 6.605, "c": 6.65, "alpha": 99.01, "beta": 102.48, "gamma": 109.9}, "sites": [["V", "2i", 0.062, 0.4619, 0.3153], ["V", "2i", 0.2169, 0.3935, 0.9688], ["V", "2i", 0.3578, 0.82, 0.1016], ["W", "2i", 0.0705, 0.9629, 0.8238], ["W", "2i", 0.2156, 0.8868, 0.4647], ["W", "2i", 0.3643, 0.331, 0.6106], ["Cr", "2i", 0.4992, 0.7482, 0.7526]], "relaxed_in": "r²SCAN", "before_relaxation": {"source": "a calculated one from the Alexandria database", "space_group": "P-1", "cell": {"a": 5.097, "b": 6.643, "c": 6.686, "alpha": 98.79, "beta": 102.57, "gamma": 109.89}, "sites": [["V", "2i", 0.0627, 0.4623, 0.3154], ["V", "2i", 0.2165, 0.3943, 0.9685], ["V", "2i", 0.3577, 0.8195, 0.102], ["W", "2i", 0.0712, 0.963, 0.8242], ["W", "2i", 0.2154, 0.8866, 0.4645], ["W", "2i", 0.3642, 0.3309, 0.6107], ["Cr", "2i", 0.4995, 0.7487, 0.7535]]}}, "notes_on_the_results": {"notes": ["No lower state came from starting with parallel or opposed spins."]}, "run_times": {"relaxation_and_ground_state": ["The learned potential PET-OMat, first guess at the structure, which DFT may not use (14 atoms): 9 s on 4 vCPUs (AMD EPYC).", "Our DFT code, r²SCAN single point, 22 runs: from 14 s (14 atoms, 175 k-points, light settings) to 1.7 min (28 atoms, 84 k-points, spin-polarised, light settings) on 16 vCPUs, summing to 19 min.", "Our DFT code, r²SCAN relaxation, 5 runs (14 atoms, 210 k-points): from 40 s (5 steps) to 5.8 min (spin-polarised, 13 steps) on 16 vCPUs, summing to 17 min.", "Our DFT code, r²SCAN single point, 3 runs (14 atoms, spin-polarised, light settings): from 3.9 min (175 k-points) to 6.2 min (192 k-points) on 16 vCPUs (Intel Xeon), summing to 14 min.", "Our DFT code, r²SCAN single point with band energies (14 atoms, 240 k-points, bands at 634 k-points): 47 s on 16 vCPUs (Intel Xeon).", "Our DFT code, r²SCAN single point with density of states (14 atoms, 112 k-points, 896-point k-mesh for the density of states): 46 s on 16 vCPUs (Intel Xeon).", "Our DFT code, r²SCAN+SOC single point with density of states (14 atoms, 112 k-points, 896-point k-mesh for the density of states): 74 s on 16 vCPUs (AMD EPYC).", "Together these used 14 vCPU-hours."]}}